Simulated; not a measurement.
{"property": "binding energies and charge levels of a defect pair", "host": "wurtzite AlN", "formula": "AlN", "space_group": "P6_3mc", "defect": "Y on a site of Al next to an interstitial H", "symbol": "Y_Al–H_i", "method": "The defects' values and the gaps are calculated by DFT, and not measured. The main ones are the hybrid HSE06's, with PBE0's and r²SCAN's beside them where those were obtained. The program is the DFT code, a plane-wave PAW code, at 420 eV, with one mean-value k-point in each supercell. In every functional the cell is held at r²SCAN's lattice, and the host's sites and the distances between them are r²SCAN's. At each charge r²SCAN relaxed many starts in the small cell (sites, bonds made or broken, spins and random moves), and the best of those in the main cell. HSE06 then relaxed the best few at the charges that might be stable, with further starts where a carrier might settle on one atom. PBE0, whose gap is wider, relaxed HSE06's lowest states again. Charged cells have Kumagai and Oba's correction (Phys. Rev. B 89, 195205), by our own code, with the static permittivity. Band edges are the perfect crystal's in the same functional, a hybrid's from a coarse mesh plus r²SCAN's change to a fine one, and they aren't shifted to the measured gap. As a check of the size, r²SCAN's lowest structures were relaxed again in the large cell. There is no spin–orbit coupling, dispersion term or vibrational energy. Each run's spin is collinear and fixed. Open shells with no net spin were tried only on dangling bonds in a covalent crystal, or where some moments had turned over by themselves. Holes on separate anions were mostly tried only with parallel spins, so their net spin is undecided.", "known_error": "Against 60 measured levels of pairs, most of them in Si and none a deep one in an oxide, this method's HSE06 missed by 0.09 eV on average and by at most 0.42, so close levels or spins may be in the wrong order, and 14 of the 60 came out metastable or at or beyond a band's edge. Against 18 measured binding energies HSE06 missed by 0.21 eV on average and by at most 0.74, nearly always binding too strongly. Other functionals' values weren't checked against measurements. Levels in wide-gap oxides and nitrides are probably less sure, since they move with the share of exact exchange. The large cell moved about 95% of r²SCAN's levels and bindings by 0.09 eV or less, though it tends to move a layered host's further. Searching 61 defects again, with three times the random moves, found a lower state in HSE06 for 5 of them, by 0.2 to 0.5 eV, and at 7 of 183 stable charges.", "definitions": "The two parts are nearest neighbours of their kinds of site, and an interstitial lies beside its partner or on an atom beside it. A binding energy is the separate parts' energy less the pair's, so it's positive where they attract. At a fixed charge the parts share it in the cheapest way that their counted states allow, which may leave a hole (h⁺) or an electron (e⁻) to the crystal. At a given Fermi level each has its own stable charge, and electrons come and go at that level. A neutral defect is the lowest of its neutral state and its charged ones with their carriers given to the crystal, at the band's edge or self-trapped. Each charge has the lowest sites, shape and spin that were found for it, so a level may join states on unlike sites. Levels are thermodynamic. Stable charges, structures and unlabelled values are HSE06's. A level at or just beyond an edge is of a localised state, and may lie inside the real gap, above all where HSE06's is too narrow. Another functional's values are for the same charges, from its own valence band, and may lie outside its own gap. They're left out where no such state was obtained in it, or its lowest isn't counted. A state isn't counted if a carrier has over 30% of its weight spread on the far half of the atoms, so shallow, hydrogen-like levels are missing, and such a donor or acceptor shows as charged across the gap. Nor is one in which the host breaks down at an extreme charge, by joining its anions with more holes than the parts bring or by further atoms leaving their sites, though most that have a milder charge's shape do count, as do most pairs with v_O at +2. Such states weren't searched in full. A state's energy is its cell's less the perfect cell's, with its electrons exchanged at the valence band's top and no reservoir for its atoms. Its nearest atoms are in Å from its middle. An atom's moment is the spin in its share of the cell, which can be a neighbour's dangling bond's. A small v is a vacancy.", "notes_with_values_in_HSE06_unless_they_name_another_method": [], "band_gap_eV": {"HSE06": 5.6, "PBE0": 6.32, "r2SCAN": 4.88}, "binding_energies": {"at_fixed_charge": [{"reaction": "Y_Al(0) + H_i(+1) → Y_Al–H_i(+1)", "binding_eV": {"HSE06": 0.79, "PBE0": 0.79, "r2SCAN": 0.79, "r2SCAN_in_the_large_cell": 0.79}}, {"reaction": "Y_Al(0) + H_i(-1) → Y_Al–H_i(-1)", "binding_eV": {"HSE06": 0.46, "PBE0": 0.46, "r2SCAN": 0.45, "r2SCAN_in_the_large_cell": 0.45}}], "by_fermi_level_in_HSE06": [{"fermi_level": "the valence band's top", "reaction": "Y_Al(+1) + H_i(+1) + e⁻ → Y_Al–H_i(+1)", "binding_eV": {"HSE06": 0.68}}, {"fermi_level": "mid-gap", "reaction": "Y_Al(0) + H_i(+1) → Y_Al–H_i(+1)", "binding_eV": {"HSE06": 0.79}}, {"fermi_level": "the conduction band's bottom", "reaction": "Y_Al(0) + H_i(-1) → Y_Al–H_i(-1)", "binding_eV": {"HSE06": 0.46}}], "between_neutral_defects_in_HSE06": {"binding_eV": {"HSE06": 0.18}, "with_their_carriers_in_the_crystal": []}}, "stable_charges_in_HSE06": [1, -1], "charge_transition_levels": [{"transition": "(+1/-1)", "above_valence_band_eV": {"HSE06": 3.4, "PBE0": 3.78, "r2SCAN": 2.79, "r2SCAN_in_the_large_cell": 2.79}, "below_conduction_band_in_HSE06_eV": 2.2}], "levels_of_metastable_charges_between": [{"transition": "(+1/0)", "above_valence_band_eV": {"HSE06": 4.68, "r2SCAN": 3.94}, "below_conduction_band_in_HSE06_eV": 0.92}, {"transition": "(0/-1)", "above_valence_band_eV": {"HSE06": 2.12, "r2SCAN": 1.63}, "below_conduction_band_in_HSE06_eV": 3.48}], "parts_alone": {"Y_Al": {"stable_charges_in_HSE06": [1, 0], "charge_transition_levels": [{"transition": "(+1/0)", "above_valence_band_eV": {"HSE06": 0.12, "PBE0": 0.48, "r2SCAN": -0.23, "r2SCAN_in_the_large_cell": -0.25}, "below_conduction_band_in_HSE06_eV": 5.48}], "levels_at_or_just_beyond_an_edge_in_HSE06": [{"transition": "(0/-1)", "above_valence_band_eV": {"HSE06": 5.86, "PBE0": 6.24, "r2SCAN": 5.24, "r2SCAN_in_the_large_cell": 5.26}, "below_conduction_band_in_HSE06_eV": -0.26, "below_conduction_band_in_PBE0_eV": 0.08}]}, "H_i": {"stable_charges_in_HSE06": [1, -1], "charge_transition_levels": [{"transition": "(+1/-1)", "above_valence_band_eV": {"HSE06": 3.23, "PBE0": 3.61, "r2SCAN": 2.62, "r2SCAN_in_the_large_cell": 2.62}, "below_conduction_band_in_HSE06_eV": 2.37}], "levels_of_metastable_charges_between": [{"transition": "(+1/0)", "above_valence_band_eV": {"HSE06": 4.07, "r2SCAN": 3.36}, "below_conduction_band_in_HSE06_eV": 1.53}, {"transition": "(0/-1)", "above_valence_band_eV": {"HSE06": 2.39, "r2SCAN": 1.87}, "below_conduction_band_in_HSE06_eV": 3.2}]}}, "states": [{"method": "HSE06", "charge": 2, "stable_for_fermi_levels_eV": null, "net_spin_μB": 1, "structure": "One Y lies on a 4-fold site of Al, with 5 N at 2.12 to 2.79 Å. One H lies between the sites, with 1 N at 1.01 Å. Those two atoms are 3.26 Å apart. Its largest moments, in μB, are 0.67 on N.", "energy_eV": {"HSE06": -3328.613}, "of_which_Kumagai_Oba_correction_eV": 1.083}, {"method": "HSE06", "charge": 1, "stable_for_fermi_levels_eV": [0.0, 3.4], "net_spin_μB": 0, "structure": "One H lies between the sites, with 1 N at 1.02 Å. One Y lies on a 4-fold site of Al, with 5 N at 2.14 to 2.87 Å. Those two atoms are 3.23 Å apart.", "energy_eV": {"HSE06": -3329.492}, "of_which_Kumagai_Oba_correction_eV": 0.356, "nearest_atoms": ["H 1.34 0.77 -0.47", "Y -1.34 -0.77 0.47", "N 0.49 0.29 -0.17", "Al 1.83 -0.89 0.64", "Al 0.14 2.04 0.64", "N 3.27 0.08 -0.01", "N 1.71 2.80 -0.01", "Al 0.16 0.10 -2.11", "N -3.17 0.19 -0.08", "N -1.43 -2.84 -0.08", "N -1.42 -0.82 2.66", "Al 3.26 1.89 0.60", "Al 3.26 0.07 -1.93", "Al 1.69 2.80 -1.92", "N 1.71 -0.84 -2.53"]}, {"method": "HSE06", "charge": 0, "stable_for_fermi_levels_eV": null, "net_spin_μB": 1, "structure": "One Y lies on a 4-fold site of Al, with 1 H at 2.15 Å and 5 N at 2.16 to 2.90 Å. One H lies between the sites, with 3 Al at 2.00 to 2.35 Å, 4 N at 2.04 to 2.28 Å and 1 Y at 2.15 Å. Those two atoms are 2.15 Å apart. Its largest moments, in μB, are 0.52 on H.", "energy_eV": {"HSE06": -3324.81}, "of_which_Kumagai_Oba_correction_eV": 0}, {"method": "HSE06", "charge": -1, "stable_for_fermi_levels_eV": [3.4, 5.6], "net_spin_μB": 0, "structure": "One Y lies on a 4-fold site of Al, with 1 H at 1.96 Å and 5 N at 2.17 to 2.92 Å. One H lies between the sites, with 2 Al at 1.77 to 1.78 Å and 1 Y at 1.96 Å. Those two atoms are 1.96 Å apart.", "energy_eV": {"HSE06": -3322.686}, "of_which_Kumagai_Oba_correction_eV": 0.056, "nearest_atoms": ["Y -0.80 -0.46 -0.35", "H 0.80 0.46 0.35", "Al 2.24 -0.40 -0.22", "Al 0.78 2.14 -0.22", "N 0.97 -1.55 -0.99", "N -0.85 1.62 -0.99", "N -2.63 -1.52 -0.95", "N -0.83 -0.48 1.89", "N 2.40 1.38 -0.92", "N 2.35 -0.48 1.71", "N 0.76 2.27 1.71", "Al 2.30 1.33 2.25"], "next_state_found": {"method": "HSE06", "higher_by_eV": {"HSE06": 0.12}, "net_spin_μB": 0, "structure": "One Y lies on a 4-fold site of Al, with 5 N at 2.16 to 2.90 Å and 1 H at 2.23 Å. One H lies between the sites, with 3 Al at 1.84 to 1.91 Å. Those two atoms are 2.23 Å apart."}}, {"method": "HSE06", "charge": -2, "stable_for_fermi_levels_eV": null, "net_spin_μB": 1, "structure": "One Y lies on a 4-fold site of Al, with 1 H at 1.97 Å and 5 N at 2.17 to 2.98 Å. One H lies between the sites, with 2 Al at 1.76 to 1.77 Å and 1 Y at 1.97 Å. Those two atoms are 1.97 Å apart. Its largest moments, in μB, are 0.22 on Y.", "energy_eV": {"HSE06": -3316.402}, "of_which_Kumagai_Oba_correction_eV": 0.466}], "search": {"charges_tried": [-3, -2, -1, 0, 1, 2, 3], "r2SCAN_relaxations_in_the_small_cell": 418, "r2SCAN_relaxations_in_the_main_cell": 41, "HSE06_relaxations": 11}, "host_crystal": {"lattice": "relaxed in r²SCAN", "primitive_cell_Å": ["3.1066 0.0000 0.0000", "-1.5533 2.6904 0.0000", "0.0000 0.0000 4.9785"], "atoms_Å": ["Al 0.0000 1.7936 0.0010", "Al 1.5533 0.8968 2.4902", "N 0.0000 1.7936 1.9008", "N 1.5533 0.8968 4.3900"], "static_permittivity_in_r2SCAN_xx_yy_zz": [7.7, 7.7, 9.1], "supercells": {"small": {"atoms": 72, "nearest_image_Å": 9.6}, "main": {"atoms": 160, "nearest_image_Å": 12.4, "matrix": [[-4, 0, 0], [1, -2, 2], [2, 5, 0]], "k_point": [0.188, 0.145, 0.25]}, "large": {"atoms": 320, "nearest_image_Å": 15.9}}}, "run_times": ["search of many r²SCAN relaxations, four at a time, in the small cell, 10 runs (72 to 73 atoms): 343 to 899 s each on 16 vCPUs (AMD EPYC).", "r²SCAN relaxation, in the main cell, 42 runs: 26 to 166 s each on 8 vCPUs (AMD EPYC, Intel Xeon).", "HSE06 band edges, in the primitive cell (4 atoms): 8 s on 32 vCPUs (AMD EPYC).", "r²SCAN band edges, in the primitive cell, 2 runs (4 atoms): 6 to 10 s each on 32 vCPUs (AMD EPYC).", "HSE06 relaxation, in the main cell, 12 runs: 5 to 15 s each on one H100.", "r²SCAN relaxation, in the large cell: 29 s on 32 vCPUs (AMD EPYC).", "r²SCAN relaxation, in the large cell, 2 runs: 5 s each on one H100.", "PBE0 relaxation, in the main cell, 3 runs: 4 to 5 s each on one H100.", "PBE0 band edges, in the primitive cell (4 atoms): 9 s on 32 vCPUs (AMD EPYC)."]}